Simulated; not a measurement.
{"formula": "LaNb7O12", "space_group": "P2_1/c", "property": "point defect", "of": {"defect": "interstitial H"}, "method": {"name": "r²SCAN supercell at one k-point, searched from several starting structures in PBEsol, corrected for its size, and set against HSE06's band edges", "program": "VASP 6.6.1, with our DFT code for the band edges and the permittivity, and pydefect 0.10.1 for the correction", "known_error": "Hydrogen's levels were 0.07 eV from measured ones on average in eight semiconductors; formation energies were 0.5 eV off for Schottky and Frenkel pairs, nearly all in halides, and a like calculation of neutral oxygen vacancies was 0.8 eV off."}, "notes": ["Charges from +1 to −3 were calculated, in a supercell of 80 atoms whose images lie 9.2 Å apart. There, at one mean-value k-point, away from Γ, VASP relaxed 19 defect structures with PBEsol, and then, with r²SCAN, the best at each charge that the defect held. A relaxation stops, often at its first step in the second functional, once it is predicted to gain under 4 meV more in the first or 8 meV in the second, and that gain is counted. One that runs out of steps may have up to 50 meV left. The size correction (after Kumagai and Oba) uses a static permittivity of 24 to 39 by axis.", "Only its likeliest places were calculated, so a lower one may have been missed. Only the nearest neighbours are listed, so longer bonds may be left out."], "caution": "Some of these results are doubtful; see the notes after them.", "values": {"host_band_gap_eV": 1.21, "stable_charges": [1, 0], "transition_levels": [{"charges": "+1/0", "above_valence_band_eV": 1.16, "below_conduction_band_eV": 0.04, "kind": "shallow donor"}], "formation_energy_with_fermi_level_at_valence_band_top_eV": {"+1": -0.51, "0": 0.65, "-1": 1.96}, "formation_energy_with_fermi_level_in_mid_gap_eV": 0.09, "growth_for_these_energies": {"favours_the_defect": "most", "chemical_potentials_from_elements_at_0_K_eV": {"H": -0.71}, "in_equilibrium_with": ["H₂ gas at 1000 K and 1 bar"]}}, "structure": {"cell": {"a": 10.797, "b": 9.226, "c": 10.341, "beta": 104.35}, "sites": [["La", "4e", 0.3335, 0.017, 0.0508], ["Nb", "4e", -0.0001, 0.1146, 0.8398], ["Nb", "4e", 0.1489, 0.6273, 0.9613], ["Nb", "4e", 0.1553, 0.1254, 0.6176], ["Nb", "4e", 0.2799, 0.1159, 0.4075], ["Nb", "4e", 0.2824, 0.6235, 0.2324], ["Nb", "4e", 0.4118, 0.6343, 0.0319], ["Nb", "4e", 0.419, 0.1192, 0.6846], ["O", "2a", 0, 0, 0], ["O", "2c", 0, 0, 0.5], ["O", "4e", 0.0043, 0.2323, 0.6839], ["O", "4e", 0.1363, 0.741, 0.621], ["O", "4e", 0.1388, 0.5056, 0.7839], ["O", "4e", 0.1508, 0.0089, 0.7937], ["O", "4e", 0.1508, 0.236, 0.9541], ["O", "4e", 0.2809, 0.7291, 0.4208], ["O", "4e", 0.2912, 0.2313, 0.2206], ["O", "4e", 0.4139, 0.7304, 0.6873], ["O", "4e", 0.4238, 0.2491, 0.0186], ["O", "4e", 0.4292, 0.502, 0.3562], ["O", "4e", 0.4309, 0.5007, 0.8621]], "relaxed_in": "r²SCAN", "starting_structure": "a calculated one from the Materials Project"}, "ground_state": {"method": "r²SCAN", "program": "our DFT code", "energy_above_hull_meV_per_atom": 0, "magnetic_order": "none"}, "notes_on_the_results": {"notes": ["Aligned by the mean electrostatic potential, HSE06's valence-band top lies 0.33 eV below r²SCAN's, and its conduction-band bottom 0.26 eV above r²SCAN's, whose gap is 0.61 eV with the supercell's settings. Unless it is said below, a deep level stays put while those edges move, so its depth changes by that edge's shift.", "The level (+1/0) is shallow: no deeper state of its electron was found by a search that began in PBEsol, and a hydrogen-like model with a calculated band mass of 3.1 free-electron masses binds it by roughly 0.043 eV. No negative state was found to be stable in the gap (though the crossing (+1/−1) lies only 0.03 eV inside the conduction band).", "At a charge of +1, it has 6 Nb at 1.99 to 2.04 Å.", "At a charge of −1 it or the atoms near it can rearrange, but the best such structure that was found misses being stable by 0.10 eV where it comes nearest: it has 2 Nb at 2.01 to 2.09 Å, 3 O at 2.11 to 2.42 Å and 1 La at 2.43 Å, and one O atom has moved 1.0 Å away from it.", "With the Fermi level at the valence-band top, the formation energy is 3.17 eV at a charge of −2 and 4.59 eV at −3. By these runs those charges are never stable, and in a larger cell the defect may not keep them.", "H₂ is taken as no richer than at 1000 K and 1 bar, and all else is at 0 K. Steam and hydrogen's other gaseous compounds are counted only as solids at 0 K, so in a crystal that hydrogen reduces easily the true formation energy is higher. With the Fermi level less than 0.51 eV above the valence-band top its energy is below zero, so it would form until it had pushed the Fermi level back.", "The remaining notes are on the crystal's structure and ground state.", "At its size, the gap in r²SCAN is typically 20 to 40% too narrow, by our tests, and can be under half the real one."]}, "run_times": {"this_property": ["Our DFT code, r²SCAN single point (80 atoms, 12 k-points): 94 s on 4 vCPUs (Intel Xeon Platinum 8488C).", "Our DFT code, HSE06 single point (80 atoms, 6 k-points): 5.6 min on 32 vCPUs (AMD EPYC).", "Our DFT code, r²SCAN single point with band energies (80 atoms, 24 k-points, bands at 4 k-points): 76 s on 4 vCPUs (Intel Xeon 6975P-C).", "Our DFT code, r²SCAN DFPT Γ-point phonons, permittivity and Born charges with their ground state (80 atoms, 36 k-points, further k-points of its own for the field's response): 46 s on one H100 GPU.", "pydefect, finite-size charge corrections, 22 runs: 2 to 3 s each on 4 vCPUs, summing to 46 s.", "Its runs, timed or not, include those on the perfect crystal, and any on an element, but not those behind its hull of competing phases."]}}